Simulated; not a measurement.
{"formula": "Sc2Mg2PtAuZn2", "space_group": "P-4m2", "property": "Mössbauer parameters", "of": {"nucleus": "197Au"}, "method": {"name": "r²SCAN", "program": "dft", "known_error": "Those of linear gold(I) were 11 to 38% too small, and those of square-planar gold(III) up to 1.9 mm/s off, most of all where the measured one is near zero."}, "notes": ["Spin–orbit coupling is left out, which can move the gradients at and beside Pt and Au. In our tests it moved some heavy elements' by next to nothing, and Bi's in Bi₂Se₃ by over half.", "The line was fitted to shifts from −1.47 to +2.45 mm/s, so one outside that range may be further off."], "values": {"sites": {"Au": {"isomer_shift_mm_per_s": null, "quadrupole_splitting_mm_per_s": -0.16, "Vzz_1e21_V_per_m2": -1.5, "asymmetry": 0, "Vzz_axis": "along c"}}}, "structure": {"cell": {"a": 4.609, "c": 6.556}, "sites": [["Sc", "2g", 0, 0.5, 0.2425], ["Mg", "2g", 0, 0.5, 0.7535], ["Pt", "1a", 0, 0, 0], ["Au", "1c", 0.5, 0.5, 0.5], ["Zn", "1b", 0.5, 0.5, 0], ["Zn", "1d", 0, 0, 0.5]], "relaxed_in": "r²SCAN", "starting_structure": "a calculated one from the Open Quantum Materials Database"}, "ground_state": {"method": "r²SCAN", "program": "dft", "energy_above_hull_meV_per_atom": 28, "magnetic_order": "none"}, "notes_on_the_results": {"notes": ["The parameters are for atoms at rest. Velocities are for the γ ray of 77.3 keV. The splitting has the sign of eQVzz, for the ground level's tabulated quadrupole moment Q of +547 mb (Stone, IAEA, INDC(NDS)-0833, 2021).", "At Au the isomer shift comes out as +5.47 mm/s.", "By Löwdin's projections in the DFT code, Au's d orbitals hold 9.68 electrons, and dxy + dx²−y² − (dxz + dyz)/2 − dz² is 0.00, with z along the axis of Vzz. These counts move charge from anions to cations, so they compare only between sites with like neighbours, and to about 0.03 electron. A positive imbalance makes Vzz more positive, but uneven p orbitals, which aren't counted, often outweigh it.", "The isomer shift is against a source in Pt, from the density at the nucleus by a straight line that is fitted to the measured shifts of 12 sites. It misses those by nearly a fifth of their range, so the shift isn't given as a value."]}, "run_times": {"this_property": ["r²SCAN single point with electric field gradients (8 atoms, 2,916 k-points): 1.9 min on 4 vCPUs (Intel Xeon).", "r²SCAN single point with electric field gradients on a coarser k-mesh as a check (8 atoms, 1,372 k-points): 30 s on 4 vCPUs (Intel Xeon).", "r²SCAN single point (8 atoms, 640 k-points): 32 s on 4 vCPUs (AMD EPYC).", "Together these used 12 vCPU-minutes."]}}